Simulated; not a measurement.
{"material": "amorphous P₀.₈Ta₀.₂O₂.₅ on GaN", "family": "amorphous insulators on GaN and silicon carbide", "design": {"channel": "GaN", "host": "P", "guest": "Ta", "share": 0.2, "nitrogen": 0}, "what": "one periodic stack of amorphous P₀.₈Ta₀.₂O₂.₅ and GaN(0001), with two interfaces", "formula": "Ga120Ta6H18N120O84P24", "method": "Quenched from the melt with the learned potential PET-MAD, and partly relaxed in r²SCAN with the channel's inner planes held. The barriers use this stack's line-up, HSE06 edges for the channel, and dielectric-dependent PBE0 edges for the vibrating glass. The channel is two mirrored halves, whose backs are capped with hydrogen and face each other across a gap.", "check_against_measurements": {"summary": "Barriers for holes were compared with 18 photoemission values from three groups, mostly of simple oxides on GaN. A change of insulator within one group's values was 0.63 eV off, against 1.03 eV for predicting no change, but among the metal oxides alone it was hardly better than predicting no change. Barriers for electrons failed the same check (1.6 eV off, no better than no change), and oxynitrides, the interface's own dipole and the other properties are unchecked.", "properties": {"barrier for holes": {"bar": "missed, with an error in a change of 0.63 eV, where 0.5 was allowed and predicting no change gives 1.03", "least_change_taken_as_resolved": "0.65 eV"}}, "failed": {"barrier for electrons": "an error in a change of 1.63 eV, against a bar of 0.50 and 1.60 for predicting no change"}}, "known_limit": "Against 12 measured cases on GaN and SiC, ten of this method's conduction edges were within about 0.8 eV, as often high as low. MgO's was about 3 eV too low, and that of an oxide of Al and Ti 1.5 eV too high. So a change in the barrier for electrons between insulators was no better than predicting none.", "caveats": ["By our own rule, a cell is partly crystallised if its cations' strongest Bragg peak is over half a perfect crystal's. Glassy ones have 0.15 to 0.4 of it, and some lie between.", "The hybrid's gaps of these glasses can miss those of real films by about 2 eV either way. Silica's is 9.9 eV against a measured 8.9 (Afanas'ev and Stesmans, 2000), and MgO's barriers on GaN are 2.3 eV for holes and 0.1 for electrons, against a measured 1.2 and 2.8 (Supardan and colleagues, 2019)."], "quench_ps": 13.8, "partly_crystallised": false, "strongest_bragg_peak_of_the_cations": 0.223, "barriers_ev": {"electrons": 2.498, "holes": 1.708}, "r2scan_gap_at_one_k_point_ev": 2.149, "largest_force_left_ev_angstrom": 0.179, "structure_from_learned_potential": {"lattice_angstrom": [[9.567, 5.524, 0.0], [-9.567, 5.524, 0.0], [0.0, 0.0, 48.579]], "sites_fractional": [["Ga", 0.0038, 0.5053, 0.5796], ["Ga", 0.1696, 0.8316, 0.5756], ["Ga", 0.0102, 0.0026, 0.5771], ["Ga", 0.1701, 0.3315, 0.5774], ["Ga", 0.3354, 0.6678, 0.5776], ["Ga", 0.354, 0.1678, 0.5818], ["Ga", 0.5042, 0.5038, 0.5756], ["Ga", 0.6719, 0.8353, 0.5768], ["Ga", 0.5086, 0.0213, 0.5785], ["Ga", 0.6541, 0.3146, 0.5769], ["Ga", 0.8337, 0.6639, 0.5728], ["Ga", 0.8307, 0.1573, 0.5783], ["N", 0.1692, 0.6638, 0.5636], ["N", 0.3327, 0.9977, 0.5639], ["N", 0.1758, 0.1681, 0.5644], ["N", 0.3348, 0.5008, 0.5646], ["N", 0.5043, 0.8415, 0.5674], ["N", 0.5012, 0.3387, 0.5638], ["N", 0.6674, 0.6704, 0.5622], ["N", 0.8405, 0.9977, 0.5646], ["N", 0.6798, 0.1668, 0.5616], ["N", 0.8296, 0.4905, 0.5655], ["N", 0.0027, 0.8333, 0.5637], ["N", 0.9997, 0.3324, 0.5675], ["Ga", 0.1668, 0.666, 0.5239], ["Ga", 0.3336, 0.0011, 0.5244], ["Ga", 0.1691, 0.167, 0.5249], ["Ga", 0.3331, 0.4996, 0.5242], ["Ga", 0.5004, 0.8354, 0.5252], ["Ga", 0.499, 0.3328, 0.5242], ["Ga", 0.666, 0.6671, 0.5228], ["Ga", 0.8347, 0.0002, 0.5242], ["Ga", 0.6681, 0.1664, 0.5231], ["Ga", 0.8326, 0.4967, 0.5245], ["Ga", 0.0014, 0.8348, 0.5235], ["Ga", 0.9993, 0.333, 0.5254], ["N", 0.0, 0.5, 0.5109], ["N", 0.1667, 0.8333, 0.5109], ["N", 0.0, 0.0, 0.5109], ["N", 0.1667, 0.3333, 0.5109], ["N", 0.3333, 0.6667, 0.5109], ["N", 0.3333, 0.1667, 0.5109], ["N", 0.5, 0.5, 0.5109], ["N", 0.6667, 0.8333, 0.5109], ["N", 0.5, 0.0, 0.5109], ["N", 0.6667, 0.3333, 0.5109], ["N", 0.8333, 0.6667, 0.5109], ["N", 0.8333, 0.1667, 0.5109], ["Ga", 0.0, 0.5, 0.4706], ["Ga", 0.1667, 0.8333, 0.4706], ["Ga", 0.0, 0.0, 0.4706], ["Ga", 0.1667, 0.3333, 0.4706], ["Ga", 0.3333, 0.6667, 0.4706], ["Ga", 0.3333, 0.1667, 0.4706], ["Ga", 0.5, 0.5, 0.4706], ["Ga", 0.6667, 0.8333, 0.4706], ["Ga", 0.5, 0.0, 0.4706], ["Ga", 0.6667, 0.3333, 0.4706], ["Ga", 0.8333, 0.6667, 0.4706], ["Ga", 0.8333, 0.1667, 0.4706], ["N", 0.1667, 0.6667, 0.4575], ["N", 0.3333, 1.0, 0.4575], ["N", 0.1667, 0.1667, 0.4575], ["N", 0.3333, 0.5, 0.4575], ["N", 0.5, 0.8333, 0.4575], ["N", 0.5, 0.3333, 0.4575], ["N", 0.6667, 0.6667, 0.4575], ["N", 0.8333, 1.0, 0.4575], ["N", 0.6667, 0.1667, 0.4575], ["N", 0.8333, 0.5, 0.4575], ["N", 0.0, 0.8333, 0.4575], ["N", 1.0, 0.3333, 0.4575], ["Ga", 0.1667, 0.6667, 0.4172], ["Ga", 0.3333, 1.0, 0.4172], ["Ga", 0.1667, 0.1667, 0.4172], ["Ga", 0.3333, 0.5, 0.4172], ["Ga", 0.5, 0.8333, 0.4172], ["Ga", 0.5, 0.3333, 0.4172], ["Ga", 0.6667, 0.6667, 0.4172], ["Ga", 0.8333, 1.0, 0.4172], ["Ga", 0.6667, 0.1667, 0.4172], ["Ga", 0.8333, 0.5, 0.4172], ["Ga", 0.0, 0.8333, 0.4172], ["Ga", 1.0, 0.3333, 0.4172], ["N", 0.0, 0.5, 0.404], ["N", 0.1667, 0.8333, 0.404], ["N", 0.0, 0.0, 0.404], ["N", 0.1667, 0.3333, 0.404], ["N", 0.3333, 0.6667, 0.404], ["N", 0.3333, 0.1667, 0.404], ["N", 0.5, 0.5, 0.404], ["N", 0.6667, 0.8333, 0.404], ["N", 0.5, 0.0, 0.404], ["N", 0.6667, 0.3333, 0.404], ["N", 0.8333, 0.6667, 0.404], ["N", 0.8333, 0.1667, 0.404], ["Ga", 0.0, 0.5, 0.3637], ["Ga", 0.1667, 0.8333, 0.3637], ["Ga", 0.0, 0.0, 0.3637], ["Ga", 0.1667, 0.3333, 0.3637], ["Ga", 0.3333, 0.6667, 0.3637], ["Ga", 0.3333, 0.1667, 0.3637], ["Ga", 0.5, 0.5, 0.3637], ["Ga", 0.6667, 0.8333, 0.3637], ["Ga", 0.5, 0.0, 0.3637], ["Ga", 0.6667, 0.3333, 0.3637], ["Ga", 0.8333, 0.6667, 0.3637], ["Ga", 0.8333, 0.1667, 0.3637], ["N", 0.1667, 0.6667, 0.3505], ["N", 0.3333, 1.0, 0.3505], ["N", 0.1667, 0.1667, 0.3505], ["N", 0.3333, 0.5, 0.3505], ["N", 0.5, 0.8333, 0.3505], ["N", 0.5, 0.3333, 0.3505], ["N", 0.6667, 0.6667, 0.3505], ["N", 0.8333, 1.0, 0.3505], ["N", 0.6667, 0.1667, 0.3505], ["N", 0.8333, 0.5, 0.3505], ["N", 0.0, 0.8333, 0.3505], ["N", 1.0, 0.3333, 0.3505], ["H", 0.3333, 1.0, 0.3295], ["H", 0.1667, 0.1667, 0.3295], ["H", 0.3333, 0.5, 0.3295], ["H", 0.5, 0.8333, 0.3295], ["H", 0.6667, 0.6667, 0.3295], ["H", 0.6667, 0.1667, 0.3295], ["H", 0.8333, 0.5, 0.3295], ["H", 0.0, 0.8333, 0.3295], ["H", 1.0, 0.3333, 0.3295], ["Ga", 0.0009, 0.4959, 0.9992], ["Ga", 0.1675, 0.8353, 0.0], ["Ga", 0.0008, 0.0056, 0.9981], ["Ga", 0.1711, 0.3362, 0.0034], ["Ga", 0.3343, 0.6687, 0.0012], ["Ga", 0.3256, 0.1614, 0.0017], ["Ga", 0.5004, 0.5005, 0.0012], ["Ga", 0.6678, 0.8357, 0.9984], ["Ga", 0.4993, 0.0003, 0.0017], ["Ga", 0.6549, 0.3296, 0.9992], ["Ga", 0.8329, 0.6727, 0.9976], ["Ga", 0.8343, 0.169, 0.001], ["N", 0.1633, 0.6647, 0.0129], ["N", 0.3327, 0.9985, 0.0143], ["N", 0.1613, 0.1648, 0.0152], ["N", 0.3378, 0.5069, 0.0141], ["N", 0.5031, 0.8347, 0.0135], ["N", 0.492, 0.3303, 0.0144], ["N", 0.6682, 0.6698, 0.0129], ["N", 0.8329, 0.0017, 0.0127], ["N", 0.6654, 0.1688, 0.0127], ["N", 0.8304, 0.4998, 0.0096], ["N", 0.0016, 0.8373, 0.0117], ["N", 0.0012, 0.3337, 0.0143], ["Ga", 0.1661, 0.6663, 0.0532], ["Ga", 0.333, 0.9997, 0.0539], ["Ga", 0.1653, 0.1653, 0.0542], ["Ga", 0.3347, 0.5014, 0.0541], ["Ga", 0.5014, 0.8334, 0.0535], ["Ga", 0.4987, 0.3328, 0.0539], ["Ga", 0.6675, 0.6678, 0.053], ["Ga", 0.8337, 0.9999, 0.0529], ["Ga", 0.6665, 0.1672, 0.0533], ["Ga", 0.8329, 0.5005, 0.0521], ["Ga", 0.0004, 0.8345, 0.0525], ["Ga", 0.0001, 0.3334, 0.054], ["N", 0.0, 0.5, 0.0666], ["N", 0.1667, 0.8333, 0.0666], ["N", 0.0, 0.0, 0.0666], ["N", 0.1667, 0.3333, 0.0666], ["N", 0.3333, 0.6667, 0.0666], ["N", 0.3333, 0.1667, 0.0666], ["N", 0.5, 0.5, 0.0666], ["N", 0.6667, 0.8333, 0.0666], ["N", 0.5, 0.0, 0.0666], ["N", 0.6667, 0.3333, 0.0666], ["N", 0.8333, 0.6667, 0.0666], ["N", 0.8333, 0.1667, 0.0666], ["Ga", 0.0, 0.5, 0.1069], ["Ga", 0.1667, 0.8333, 0.1069], ["Ga", 0.0, 0.0, 0.1069], ["Ga", 0.1667, 0.3333, 0.1069], ["Ga", 0.3333, 0.6667, 0.1069], ["Ga", 0.3333, 0.1667, 0.1069], ["Ga", 0.5, 0.5, 0.1069], ["Ga", 0.6667, 0.8333, 0.1069], ["Ga", 0.5, 0.0, 0.1069], ["Ga", 0.6667, 0.3333, 0.1069], ["Ga", 0.8333, 0.6667, 0.1069], ["Ga", 0.8333, 0.1667, 0.1069], ["N", 0.1667, 0.6667, 0.1201], ["N", 0.3333, 1.0, 0.1201], ["N", 0.1667, 0.1667, 0.1201], ["N", 0.3333, 0.5, 0.1201], ["N", 0.5, 0.8333, 0.1201], ["N", 0.5, 0.3333, 0.1201], ["N", 0.6667, 0.6667, 0.1201], ["N", 0.8333, 1.0, 0.1201], ["N", 0.6667, 0.1667, 0.1201], ["N", 0.8333, 0.5, 0.1201], ["N", 0.0, 0.8333, 0.1201], ["N", 1.0, 0.3333, 0.1201], ["Ga", 0.1667, 0.6667, 0.1604], ["Ga", 0.3333, 1.0, 0.1604], ["Ga", 0.1667, 0.1667, 0.1604], ["Ga", 0.3333, 0.5, 0.1604], ["Ga", 0.5, 0.8333, 0.1604], ["Ga", 0.5, 0.3333, 0.1604], ["Ga", 0.6667, 0.6667, 0.1604], ["Ga", 0.8333, 1.0, 0.1604], ["Ga", 0.6667, 0.1667, 0.1604], ["Ga", 0.8333, 0.5, 0.1604], ["Ga", 0.0, 0.8333, 0.1604], ["Ga", 1.0, 0.3333, 0.1604], ["N", 0.0, 0.5, 0.1736], ["N", 0.1667, 0.8333, 0.1736], ["N", 0.0, 0.0, 0.1736], ["N", 0.1667, 0.3333, 0.1736], ["N", 0.3333, 0.6667, 0.1736], ["N", 0.3333, 0.1667, 0.1736], ["N", 0.5, 0.5, 0.1736], ["N", 0.6667, 0.8333, 0.1736], ["N", 0.5, 0.0, 0.1736], ["N", 0.6667, 0.3333, 0.1736], ["N", 0.8333, 0.6667, 0.1736], ["N", 0.8333, 0.1667, 0.1736], ["Ga", 0.0, 0.5, 0.2139], ["Ga", 0.1667, 0.8333, 0.2139], ["Ga", 0.0, 0.0, 0.2139], ["Ga", 0.1667, 0.3333, 0.2139], ["Ga", 0.3333, 0.6667, 0.2139], ["Ga", 0.3333, 0.1667, 0.2139], ["Ga", 0.5, 0.5, 0.2139], ["Ga", 0.6667, 0.8333, 0.2139], ["Ga", 0.5, 0.0, 0.2139], ["Ga", 0.6667, 0.3333, 0.2139], ["Ga", 0.8333, 0.6667, 0.2139], ["Ga", 0.8333, 0.1667, 0.2139], ["N", 0.1667, 0.6667, 0.227], ["N", 0.3333, 1.0, 0.227], ["N", 0.1667, 0.1667, 0.227], ["N", 0.3333, 0.5, 0.227], ["N", 0.5, 0.8333, 0.227], ["N", 0.5, 0.3333, 0.227], ["N", 0.6667, 0.6667, 0.227], ["N", 0.8333, 1.0, 0.227], ["N", 0.6667, 0.1667, 0.227], ["N", 0.8333, 0.5, 0.227], ["N", 0.0, 0.8333, 0.227], ["N", 1.0, 0.3333, 0.227], ["H", 0.3333, 1.0, 0.248], ["H", 0.1667, 0.1667, 0.248], ["H", 0.3333, 0.5, 0.248], ["H", 0.5, 0.8333, 0.248], ["H", 0.6667, 0.6667, 0.248], ["H", 0.6667, 0.1667, 0.248], ["H", 0.8333, 0.5, 0.248], ["H", 0.0, 0.8333, 0.248], ["H", 1.0, 0.3333, 0.248], ["O", 0.7078, 0.6308, 0.6539], ["O", 0.3339, 0.5801, 0.7817], ["P", 0.6235, 0.9713, 0.7064], ["O", 0.9899, 0.4551, 0.8797], ["O", 0.2566, 0.941, 0.8293], ["P", 0.4429, 0.4381, 0.8489], ["O", 0.1991, 0.8199, 0.9621], ["P", 0.3601, 0.7084, 0.6419], ["O", 0.9178, 0.6325, 0.8897], ["O", 0.055, 0.9614, 0.8641], ["O", 0.387, 0.1569, 0.7444], ["O", 0.5408, 0.8164, 0.7096], ["O", 0.7881, 0.0412, 0.7105], ["O", 0.2255, 0.7092, 0.6506], ["P", 0.1453, 0.6666, 0.7269], ["O", 0.3904, 0.3035, 0.9329], ["O", 0.0299, 0.5602, 0.6164], ["O", 0.8819, 0.2978, 0.6948], ["O", 0.2623, 0.6508, 0.7121], ["O", 0.5137, 0.4673, 0.8783], ["P", 0.8906, 0.1729, 0.6907], ["O", 0.5031, 0.325, 0.7021], ["Ta", 0.8314, 0.8484, 0.9377], ["O", 0.0381, 0.1899, 0.7001], ["O", 0.8541, 0.728, 0.961], ["O", 0.9922, 0.0315, 0.959], ["P", 0.7183, 0.0454, 0.8959], ["O", 0.0469, 0.6446, 0.8434], ["P", 0.3955, 0.504, 0.7603], ["P", 0.0212, 0.6121, 0.8723], ["O", 0.1643, 0.1353, 0.9049], ["Ta", 0.7088, 0.5529, 0.8898], ["O", 0.574, 0.2905, 0.9638], ["O", 0.4877, 0.9413, 0.8256], ["O", 0.0027, 0.7154, 0.6528], ["P", 0.1581, 0.1726, 0.6257], ["O", 0.5793, 0.0387, 0.7293], ["O", 0.4841, 0.8588, 0.6354], ["O", 0.8611, 0.3527, 0.9239], ["O", 0.8327, 0.2009, 0.883], ["O", 0.0404, 0.2762, 0.9303], ["P", 0.3448, 0.9192, 0.8104], ["P", 0.2808, 0.8469, 0.895], ["O", 0.6419, 0.9744, 0.8661], ["O", 0.1561, 0.3037, 0.6161], ["O", 0.6984, 0.8533, 0.9609], ["Ta", 0.6867, 0.9619, 0.6445], ["O", 0.2747, 0.3998, 0.6851], ["P", 0.5335, 0.3829, 0.9465], ["P", 0.0928, 0.7002, 0.6331], ["O", 0.538, 0.3904, 0.8315], ["O", 0.7183, 0.5944, 0.7979], ["P", 0.098, 0.9869, 0.8926], ["O", 0.5722, 0.605, 0.694], ["P", 0.7172, 0.7115, 0.6823], ["O", 0.2794, 0.7543, 0.8021], ["O", 0.2891, 0.4432, 0.7355], ["O", 0.5231, 0.1711, 0.6009], ["O", 0.839, 0.2041, 0.9636], ["P", 0.6897, 0.6571, 0.6236], ["P", 0.6515, 0.5545, 0.8244], ["P", 0.5181, 0.9984, 0.8563], ["O", 0.3831, 0.0501, 0.703], ["Ta", 0.4029, 0.594, 0.7071], ["O", 0.4241, 0.4125, 0.7768], ["O", 0.0054, 0.5918, 0.7162], ["O", 0.2506, 0.103, 0.967], ["O", 0.6886, 0.8001, 0.6173], ["O", 0.5424, 0.5028, 0.9643], ["O", 0.2402, 0.9576, 0.8966], ["O", 0.4082, 0.8132, 0.7577], ["O", 0.7465, 0.6019, 0.8506], ["O", 0.4004, 0.649, 0.6657], ["P", 0.8453, 0.3416, 0.8919], ["O", 0.0265, 0.0393, 0.616], ["O", 0.1553, 0.1717, 0.6585], ["O", 0.3514, 0.8378, 0.9217], ["O", 0.2123, 0.8309, 0.7316], ["O", 0.4642, 0.968, 0.964], ["O", 0.2921, 0.3634, 0.848], ["O", 0.2915, 0.1747, 0.6178], ["O", 0.0256, 0.4594, 0.962], ["O", 0.1761, 0.8248, 0.6129], ["O", 0.8658, 0.1092, 0.6613], ["O", 0.1563, 0.6227, 0.7591], ["O", 0.1615, 0.6955, 0.8914], ["O", 0.7046, 0.835, 0.6688], ["P", 0.1857, 0.245, 0.6874], ["Ta", 0.1833, 0.1921, 0.9444], ["O", 0.6099, 0.0171, 0.677], ["O", 0.6451, 0.4482, 0.9241], ["O", 0.221, 0.3395, 0.9676], ["O", 0.7412, 0.0688, 0.6124], ["O", 0.5059, 0.6322, 0.7435], ["P", 0.3392, 0.8326, 0.9543], ["P", 0.3959, 0.1904, 0.7124], ["P", 0.2987, 0.6941, 0.7746], ["O", 0.5517, 0.5362, 0.6134], ["O", 0.3457, 0.7029, 0.9629], ["O", 0.7297, 0.7079, 0.9087], ["O", 0.8191, 0.6712, 0.6101], ["O", 0.5307, 0.1334, 0.8607], ["O", 0.8392, 0.7549, 0.6993], ["P", 0.9519, 0.3206, 0.9459], ["O", 0.387, 0.8689, 0.8723], ["O", 0.7998, 0.9791, 0.9059], ["O", 0.3324, 0.6272, 0.615], ["Ta", 0.3907, 0.9815, 0.7418], ["O", 0.0035, 0.8901, 0.9155], ["O", 0.7348, 0.3719, 0.8828], ["O", 0.2401, 0.1686, 0.7056], ["O", 0.6193, 0.0602, 0.9134], ["O", 0.5295, 0.5907, 0.8337], ["O", 0.3889, 0.0004, 0.7831]]}, "structure_after_r2scan": {"lattice_angstrom": [[9.567, 5.524, 0.0], [-9.567, 5.524, 0.0], [0.0, 0.0, 48.579]], "sites_fractional": [["Ga", 0.0016, 0.5034, 0.5795], ["Ga", 0.1672, 0.8298, 0.5761], ["Ga", 0.0085, 0.0016, 0.5771], ["Ga", 0.1686, 0.3302, 0.5777], ["Ga", 0.3338, 0.6662, 0.5773], ["Ga", 0.3531, 0.1664, 0.5824], ["Ga", 0.5029, 0.5027, 0.5756], ["Ga", 0.6703, 0.8349, 0.5767], ["Ga", 0.5078, 0.0202, 0.5788], ["Ga", 0.6528, 0.314, 0.5772], ["Ga", 0.8325, 0.6636, 0.5729], ["Ga", 0.8279, 0.1556, 0.5781], ["N", 0.1676, 0.6629, 0.5637], ["N", 0.3308, 0.9959, 0.5643], ["N", 0.1746, 0.1673, 0.5645], ["N", 0.3335, 0.4994, 0.5646], ["N", 0.5026, 0.8401, 0.5672], ["N", 0.4996, 0.3373, 0.5639], ["N", 0.6661, 0.6698, 0.5622], ["N", 0.8392, 0.9969, 0.5645], ["N", 0.6774, 0.166, 0.5615], ["N", 0.8282, 0.4903, 0.5656], ["N", 0.0014, 0.8326, 0.5637], ["N", 0.9981, 0.331, 0.5675], ["Ga", 0.1667, 0.6662, 0.524], ["Ga", 0.3332, 0.0008, 0.5246], ["Ga", 0.169, 0.167, 0.5249], ["Ga", 0.3329, 0.4993, 0.5242], ["Ga", 0.5002, 0.8354, 0.5252], ["Ga", 0.4987, 0.3326, 0.5242], ["Ga", 0.6659, 0.6671, 0.5229], ["Ga", 0.8346, 0.0001, 0.5242], ["Ga", 0.6679, 0.1665, 0.523], ["Ga", 0.8322, 0.4965, 0.5246], ["Ga", 0.0013, 0.8348, 0.5236], ["Ga", 0.9991, 0.3328, 0.5254], ["N", 0.0, 0.5, 0.5109], ["N", 0.1667, 0.8333, 0.5109], ["N", 0.0, 0.0, 0.5109], ["N", 0.1667, 0.3333, 0.5109], ["N", 0.3333, 0.6667, 0.5109], ["N", 0.3333, 0.1667, 0.5109], ["N", 0.5, 0.5, 0.5109], ["N", 0.6667, 0.8333, 0.5109], ["N", 0.5, 0.0, 0.5109], ["N", 0.6667, 0.3333, 0.5109], ["N", 0.8333, 0.6667, 0.5109], ["N", 0.8333, 0.1667, 0.5109], ["Ga", 0.0, 0.5, 0.4706], ["Ga", 0.1667, 0.8333, 0.4706], ["Ga", 0.0, 0.0, 0.4706], ["Ga", 0.1667, 0.3333, 0.4706], ["Ga", 0.3333, 0.6667, 0.4706], ["Ga", 0.3333, 0.1667, 0.4706], ["Ga", 0.5, 0.5, 0.4706], ["Ga", 0.6667, 0.8333, 0.4706], ["Ga", 0.5, 0.0, 0.4706], ["Ga", 0.6667, 0.3333, 0.4706], ["Ga", 0.8333, 0.6667, 0.4706], ["Ga", 0.8333, 0.1667, 0.4706], ["N", 0.1667, 0.6667, 0.4575], ["N", 0.3333, 1.0, 0.4575], ["N", 0.1667, 0.1667, 0.4575], ["N", 0.3333, 0.5, 0.4575], ["N", 0.5, 0.8333, 0.4575], ["N", 0.5, 0.3333, 0.4575], ["N", 0.6667, 0.6667, 0.4575], ["N", 0.8333, 1.0, 0.4575], ["N", 0.6667, 0.1667, 0.4575], ["N", 0.8333, 0.5, 0.4575], ["N", 0.0, 0.8333, 0.4575], ["N", 1.0, 0.3333, 0.4575], ["Ga", 0.1667, 0.6667, 0.4172], ["Ga", 0.3333, 1.0, 0.4172], ["Ga", 0.1667, 0.1667, 0.4172], ["Ga", 0.3333, 0.5, 0.4172], ["Ga", 0.5, 0.8333, 0.4172], ["Ga", 0.5, 0.3333, 0.4172], ["Ga", 0.6667, 0.6667, 0.4172], ["Ga", 0.8333, 1.0, 0.4172], ["Ga", 0.6667, 0.1667, 0.4172], ["Ga", 0.8333, 0.5, 0.4172], ["Ga", 0.0, 0.8333, 0.4172], ["Ga", 1.0, 0.3333, 0.4172], ["N", 0.0, 0.5, 0.404], ["N", 0.1667, 0.8333, 0.404], ["N", 0.0, 0.0, 0.404], ["N", 0.1667, 0.3333, 0.404], ["N", 0.3333, 0.6667, 0.404], ["N", 0.3333, 0.1667, 0.404], ["N", 0.5, 0.5, 0.404], ["N", 0.6667, 0.8333, 0.404], ["N", 0.5, 0.0, 0.404], ["N", 0.6667, 0.3333, 0.404], ["N", 0.8333, 0.6667, 0.404], ["N", 0.8333, 0.1667, 0.404], ["Ga", 0.0, 0.5, 0.3637], ["Ga", 0.1667, 0.8333, 0.3637], ["Ga", 0.0, 0.0, 0.3637], ["Ga", 0.1667, 0.3333, 0.3637], ["Ga", 0.3333, 0.6667, 0.3637], ["Ga", 0.3333, 0.1667, 0.3637], ["Ga", 0.5, 0.5, 0.3637], ["Ga", 0.6667, 0.8333, 0.3637], ["Ga", 0.5, 0.0, 0.3637], ["Ga", 0.6667, 0.3333, 0.3637], ["Ga", 0.8333, 0.6667, 0.3637], ["Ga", 0.8333, 0.1667, 0.3637], ["N", 0.1667, 0.6667, 0.3505], ["N", 0.3333, 1.0, 0.3505], ["N", 0.1667, 0.1667, 0.3505], ["N", 0.3333, 0.5, 0.3505], ["N", 0.5, 0.8333, 0.3505], ["N", 0.5, 0.3333, 0.3505], ["N", 0.6667, 0.6667, 0.3505], ["N", 0.8333, 1.0, 0.3505], ["N", 0.6667, 0.1667, 0.3505], ["N", 0.8333, 0.5, 0.3505], ["N", 0.0, 0.8333, 0.3505], ["N", 1.0, 0.3333, 0.3505], ["H", 0.3333, 1.0, 0.3295], ["H", 0.1667, 0.1667, 0.3295], ["H", 0.3333, 0.5, 0.3295], ["H", 0.5, 0.8333, 0.3295], ["H", 0.6667, 0.6667, 0.3295], ["H", 0.6667, 0.1667, 0.3295], ["H", 0.8333, 0.5, 0.3295], ["H", 0.0, 0.8333, 0.3295], ["H", 1.0, 0.3333, 0.3295], ["Ga", 0.0005, 0.4955, 0.999], ["Ga", 0.1664, 0.8345, 0.0], ["Ga", 0.001, 0.0057, 0.998], ["Ga", 0.1708, 0.3357, 0.0032], ["Ga", 0.3335, 0.6681, 0.001], ["Ga", 0.3252, 0.1607, 0.0016], ["Ga", 0.5002, 0.5001, 0.0014], ["Ga", 0.6679, 0.8355, 0.9985], ["Ga", 0.4977, 0.9989, 0.0009], ["Ga", 0.6545, 0.3289, 0.9995], ["Ga", 0.8328, 0.6725, 0.9978], ["Ga", 0.8336, 0.1688, 0.0009], ["N", 0.1627, 0.6641, 0.013], ["N", 0.3322, 0.9978, 0.0142], ["N", 0.1614, 0.1649, 0.0152], ["N", 0.3374, 0.5064, 0.014], ["N", 0.5026, 0.8343, 0.0133], ["N", 0.4917, 0.33, 0.0146], ["N", 0.6679, 0.6694, 0.013], ["N", 0.8332, 0.002, 0.0127], ["N", 0.6639, 0.1673, 0.0125], ["N", 0.8302, 0.4994, 0.0097], ["N", 0.0014, 0.8374, 0.0118], ["N", 0.001, 0.3335, 0.0142], ["Ga", 0.1659, 0.6662, 0.0532], ["Ga", 0.3331, 0.9996, 0.0538], ["Ga", 0.1653, 0.1654, 0.0542], ["Ga", 0.3345, 0.5014, 0.054], ["Ga", 0.5013, 0.8336, 0.0533], ["Ga", 0.4985, 0.3327, 0.054], ["Ga", 0.6675, 0.6679, 0.053], ["Ga", 0.8338, 0.0, 0.0529], ["Ga", 0.666, 0.1667, 0.0532], ["Ga", 0.833, 0.5004, 0.0521], ["Ga", 0.0004, 0.8346, 0.0526], ["Ga", 0.0, 0.3334, 0.0539], ["N", 0.0, 0.5, 0.0666], ["N", 0.1667, 0.8333, 0.0666], ["N", 0.0, 0.0, 0.0666], ["N", 0.1667, 0.3333, 0.0666], ["N", 0.3333, 0.6667, 0.0666], ["N", 0.3333, 0.1667, 0.0666], ["N", 0.5, 0.5, 0.0666], ["N", 0.6667, 0.8333, 0.0666], ["N", 0.5, 0.0, 0.0666], ["N", 0.6667, 0.3333, 0.0666], ["N", 0.8333, 0.6667, 0.0666], ["N", 0.8333, 0.1667, 0.0666], ["Ga", 0.0, 0.5, 0.1069], ["Ga", 0.1667, 0.8333, 0.1069], ["Ga", 0.0, 0.0, 0.1069], ["Ga", 0.1667, 0.3333, 0.1069], ["Ga", 0.3333, 0.6667, 0.1069], ["Ga", 0.3333, 0.1667, 0.1069], ["Ga", 0.5, 0.5, 0.1069], ["Ga", 0.6667, 0.8333, 0.1069], ["Ga", 0.5, 0.0, 0.1069], ["Ga", 0.6667, 0.3333, 0.1069], ["Ga", 0.8333, 0.6667, 0.1069], ["Ga", 0.8333, 0.1667, 0.1069], ["N", 0.1667, 0.6667, 0.1201], ["N", 0.3333, 1.0, 0.1201], ["N", 0.1667, 0.1667, 0.1201], ["N", 0.3333, 0.5, 0.1201], ["N", 0.5, 0.8333, 0.1201], ["N", 0.5, 0.3333, 0.1201], ["N", 0.6667, 0.6667, 0.1201], ["N", 0.8333, 1.0, 0.1201], ["N", 0.6667, 0.1667, 0.1201], ["N", 0.8333, 0.5, 0.1201], ["N", 0.0, 0.8333, 0.1201], ["N", 1.0, 0.3333, 0.1201], ["Ga", 0.1667, 0.6667, 0.1604], ["Ga", 0.3333, 1.0, 0.1604], ["Ga", 0.1667, 0.1667, 0.1604], ["Ga", 0.3333, 0.5, 0.1604], ["Ga", 0.5, 0.8333, 0.1604], ["Ga", 0.5, 0.3333, 0.1604], ["Ga", 0.6667, 0.6667, 0.1604], ["Ga", 0.8333, 1.0, 0.1604], ["Ga", 0.6667, 0.1667, 0.1604], ["Ga", 0.8333, 0.5, 0.1604], ["Ga", 0.0, 0.8333, 0.1604], ["Ga", 1.0, 0.3333, 0.1604], ["N", 0.0, 0.5, 0.1736], ["N", 0.1667, 0.8333, 0.1736], ["N", 0.0, 0.0, 0.1736], ["N", 0.1667, 0.3333, 0.1736], ["N", 0.3333, 0.6667, 0.1736], ["N", 0.3333, 0.1667, 0.1736], ["N", 0.5, 0.5, 0.1736], ["N", 0.6667, 0.8333, 0.1736], ["N", 0.5, 0.0, 0.1736], ["N", 0.6667, 0.3333, 0.1736], ["N", 0.8333, 0.6667, 0.1736], ["N", 0.8333, 0.1667, 0.1736], ["Ga", 0.0, 0.5, 0.2139], ["Ga", 0.1667, 0.8333, 0.2139], ["Ga", 0.0, 0.0, 0.2139], ["Ga", 0.1667, 0.3333, 0.2139], ["Ga", 0.3333, 0.6667, 0.2139], ["Ga", 0.3333, 0.1667, 0.2139], ["Ga", 0.5, 0.5, 0.2139], ["Ga", 0.6667, 0.8333, 0.2139], ["Ga", 0.5, 0.0, 0.2139], ["Ga", 0.6667, 0.3333, 0.2139], ["Ga", 0.8333, 0.6667, 0.2139], ["Ga", 0.8333, 0.1667, 0.2139], ["N", 0.1667, 0.6667, 0.227], ["N", 0.3333, 1.0, 0.227], ["N", 0.1667, 0.1667, 0.227], ["N", 0.3333, 0.5, 0.227], ["N", 0.5, 0.8333, 0.227], ["N", 0.5, 0.3333, 0.227], ["N", 0.6667, 0.6667, 0.227], ["N", 0.8333, 1.0, 0.227], ["N", 0.6667, 0.1667, 0.227], ["N", 0.8333, 0.5, 0.227], ["N", 0.0, 0.8333, 0.227], ["N", 1.0, 0.3333, 0.227], ["H", 0.3333, 1.0, 0.248], ["H", 0.1667, 0.1667, 0.248], ["H", 0.3333, 0.5, 0.248], ["H", 0.5, 0.8333, 0.248], ["H", 0.6667, 0.6667, 0.248], ["H", 0.6667, 0.1667, 0.248], ["H", 0.8333, 0.5, 0.248], ["H", 0.0, 0.8333, 0.248], ["H", 1.0, 0.3333, 0.248], ["O", 0.7057, 0.6338, 0.6539], ["O", 0.3366, 0.5745, 0.7818], ["P", 0.6086, 0.9655, 0.7058], ["O", 0.9798, 0.4512, 0.879], ["O", 0.2509, 0.9266, 0.8304], ["P", 0.403, 0.4917, 0.865], ["O", 0.1923, 0.8151, 0.962], ["P", 0.3507, 0.7021, 0.6416], ["O", 0.9064, 0.6317, 0.8844], ["O", 0.0467, 0.9564, 0.8646], ["O", 0.3606, 0.142, 0.7466], ["O", 0.5251, 0.8106, 0.7086], ["O", 0.7733, 0.0347, 0.71], ["O", 0.2169, 0.7034, 0.6505], ["P", 0.1344, 0.6531, 0.7285], ["O", 0.3894, 0.2989, 0.9333], ["O", 0.0231, 0.5544, 0.6163], ["O", 0.8617, 0.291, 0.6951], ["O", 0.2471, 0.6361, 0.7124], ["O", 0.4938, 0.4635, 0.8859], ["P", 0.8743, 0.1687, 0.6906], ["O", 0.4794, 0.3197, 0.7059], ["Ta", 0.8307, 0.848, 0.938], ["O", 0.0231, 0.1884, 0.6997], ["O", 0.8531, 0.7275, 0.9613], ["O", 0.9912, 0.0308, 0.9591], ["P", 0.714, 0.0404, 0.8963], ["O", 0.0424, 0.6301, 0.8405], ["P", 0.4032, 0.5048, 0.7597], ["P", 0.0131, 0.6061, 0.8695], ["O", 0.1614, 0.131, 0.9049], ["Ta", 0.6989, 0.5494, 0.8899], ["O", 0.5723, 0.2888, 0.9644], ["O", 0.4865, 0.9373, 0.8259], ["O", 0.9915, 0.7016, 0.6538], ["P", 0.153, 0.1688, 0.626], ["O", 0.5642, 0.0317, 0.7289], ["O", 0.473, 0.8531, 0.6349], ["O", 0.8565, 0.352, 0.9238], ["O", 0.8233, 0.198, 0.8833], ["O", 0.036, 0.2748, 0.93], ["P", 0.3409, 0.9092, 0.8113], ["P", 0.2732, 0.8406, 0.8941], ["O", 0.6393, 0.9694, 0.8666], ["O", 0.1535, 0.3011, 0.6164], ["O", 0.6968, 0.8525, 0.961], ["Ta", 0.6755, 0.959, 0.6442], ["O", 0.2628, 0.3924, 0.6855], ["P", 0.5327, 0.381, 0.9468], ["P", 0.0825, 0.6925, 0.6335], ["O", 0.4527, 0.4629, 0.8354], ["O", 0.6228, 0.7042, 0.8097], ["P", 0.0947, 0.9823, 0.8928], ["O", 0.5645, 0.6018, 0.6932], ["P", 0.7093, 0.712, 0.6822], ["O", 0.2803, 0.7452, 0.803], ["O", 0.2914, 0.4377, 0.736], ["O", 0.5218, 0.1699, 0.6013], ["O", 0.8369, 0.2037, 0.9636], ["P", 0.6871, 0.6575, 0.6235], ["P", 0.585, 0.6231, 0.8347], ["P", 0.5153, 0.9927, 0.8567], ["O", 0.3672, 0.0459, 0.7046], ["Ta", 0.3944, 0.5876, 0.7068], ["O", 0.4437, 0.4197, 0.7753], ["O", 0.9911, 0.578, 0.7198], ["O", 0.2468, 0.1005, 0.9672], ["O", 0.683, 0.7985, 0.6172], ["O", 0.5382, 0.4998, 0.9645], ["O", 0.2373, 0.9549, 0.8959], ["O", 0.4018, 0.8066, 0.7576], ["O", 0.7, 0.6127, 0.8518], ["O", 0.3904, 0.6414, 0.6652], ["P", 0.837, 0.3392, 0.8919], ["O", 0.0218, 0.0363, 0.6159], ["O", 0.145, 0.1653, 0.6588], ["O", 0.3382, 0.8264, 0.9213], ["O", 0.2021, 0.8181, 0.7325], ["O", 0.4563, 0.9624, 0.9634], ["O", 0.2572, 0.4398, 0.8713], ["O", 0.2866, 0.1702, 0.6184], ["O", 0.022, 0.4584, 0.9618], ["O", 0.1615, 0.8189, 0.6135], ["O", 0.8528, 0.1074, 0.6611], ["O", 0.1533, 0.6117, 0.7604], ["O", 0.1496, 0.6927, 0.8894], ["O", 0.6926, 0.833, 0.6686], ["P", 0.171, 0.2379, 0.6878], ["Ta", 0.1828, 0.1913, 0.9441], ["O", 0.5957, 0.0127, 0.6766], ["O", 0.6467, 0.4476, 0.925], ["O", 0.217, 0.3375, 0.9673], ["O", 0.7312, 0.0633, 0.6116], ["O", 0.5041, 0.635, 0.7424], ["P", 0.3313, 0.8266, 0.9538], ["P", 0.3736, 0.1819, 0.7151], ["P", 0.2982, 0.6868, 0.7751], ["O", 0.5504, 0.5345, 0.6134], ["O", 0.3396, 0.6983, 0.9628], ["O", 0.7283, 0.7041, 0.9097], ["O", 0.8172, 0.6731, 0.6101], ["O", 0.5278, 0.1275, 0.8612], ["O", 0.8306, 0.76, 0.6995], ["P", 0.9485, 0.3198, 0.9456], ["O", 0.3835, 0.8626, 0.8724], ["O", 0.7998, 0.978, 0.9061], ["O", 0.3236, 0.6218, 0.6146], ["Ta", 0.3771, 0.9721, 0.7427], ["O", 0.0024, 0.8853, 0.9159], ["O", 0.7257, 0.3701, 0.8832], ["O", 0.2181, 0.1575, 0.7068], ["O", 0.6133, 0.0499, 0.9143], ["O", 0.5015, 0.6596, 0.8586], ["O", 0.3802, 0.9903, 0.7839]]}, "definitions": "The barrier for holes is the channel's valence edge less the insulator's, and that for electrons is the insulator's conduction edge less the channel's. By our own rule, the glass's valence edge passes over one filled level for every 20 anions, which in oxides usually puts it 0.2 to 0.7 eV under the highest, and with nitrogen can put it further. Its conduction edge passes over up to as many empty levels that are spread over fewer than ten atoms.", "run_times": ["r²SCAN and HSE06 on the channel's crystal (4 atoms): 11 s on 16 vCPUs (Intel Xeon).", "melt, quench and vibrations of the glass with PET-MAD, 6 runs (105 atoms): 1,913 to 1,965 s each on 4 vCPUs (AMD EPYC).", "r²SCAN relaxation of the glass in the DFT code, 6 runs (105 atoms): 298 to 914 s each on 16 vCPUs (AMD EPYC, Intel Xeon).", "levels of the glass in the DFT code, once with HSE06 and twice with dielectric-dependent PBE0, 6 runs (105 atoms): 235 to 437 s each on 16 vCPUs (AMD EPYC, Intel Xeon).", "melt and quench of the insulator on the channel with PET-MAD, 10 runs (282 atoms): 1,233 to 5,911 s each on 16 vCPUs (AMD EPYC).", "r²SCAN relaxation of the stack in the DFT code, 10 runs (372 atoms): 541 to 1,121 s each on 16 vCPUs (AMD EPYC, Intel Xeon)."]}